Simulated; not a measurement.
{"formula": "BiMn2SnO6", "space_group": "P1", "property": "orbital make-up of the electronic states", "method": {"name": "r²SCAN+U (U = 1.7 eV on Mn), with Löwdin's projections of the states", "program": "our DFT code", "known_error": "In our tests on eleven compounds of Cr to Ni, VASP's U, which acts on other orbitals than our DFT code's, gave the d states 1 to 9 points more of the valence edge, in one made the lowest empty state another band's, and moved the d states' centre up by up to 0.4 eV and the anion's p down by up to 0.6 in the five where those were compared, while another choice of orbitals often changes a share by 10 to 60% of itself."}, "notes": ["Our DFT code projects the states on free atoms' orbitals, made orthogonal by Löwdin's method, and our own script averages over energy, so counts and shares are approximate.", "A shell's centre is the mean energy of the middle 80% of its filled states, over all its element's atoms, and its marks are the means around their 10% and 90% points. Its count includes its share of the bonds, so a formally empty shell has one too.", "What a shell has below the lowest energy that is counted, as in the 2s bands of N, O and F, is left out, so its count can be short.", "Energies are from the valence-band top, and states are counted down to −12 eV, or −17 for Bi 6s and Sn 5s. A shell may have gaps between its marks, so its centre is a mean and needn't be a level. Weight in a distant band can pull a mark far out, and the centre too.", "The U lowers the filled states of the shell that it acts on and raises the empty ones, so these figures depend on its size.", "The shares of the highest filled and the lowest empty state are means over any states that are degenerate with them. Those within 0.3 eV can differ, since a flatter band nearby can outweigh that state.", "The rest of the states lies in shells that aren't named, such as most elements' outer s, or in no orbital, as between the atoms. Most metals' empty p shells aren't projected on, so their neighbours' counts and shares take in part of that weight.", "These states are calculated without spin–orbit coupling, which would split Bi 6p and Sn 5p.", "The remaining notes are on the crystal's structure and ground state.", "In our tests on oxides, the gap in r²SCAN with a U missed measured ones by 0.5 eV on average, and was about as often too wide as too narrow.", "r²SCAN+U can choose the wrong magnetic order, or give one to a crystal that really has none."], "caution": "The crystal's structure or ground state is in some doubt; see the notes after the results.", "structure": {"cell": {"a": 5.32, "b": 5.429, "c": 5.789, "alpha": 62.41, "beta": 64.75, "gamma": 62.03}, "sites": [["Bi", "1a", 0, 0, 0], ["Mn", "1a", 0.2244, 0.1945, 0.365], ["Mn", "1a", 0.7335, 0.7233, 0.8119], ["Sn", "1a", 0.5241, 0.5103, 0.4439], ["O", "1a", 0.1409, 0.8136, 0.6074], ["O", "1a", 0.3429, 0.5351, 0.1721], ["O", "1a", 0.4327, 0.1198, 0.6206], ["O", "1a", 0.5811, 0.9032, 0.148], ["O", "1a", 0.7955, 0.4144, 0.6586], ["O", "1a", 0.9309, 0.3362, 0.1726]], "relaxed_in": "r²SCAN+U (U = 1.7 eV on Mn)", "starting_structure": "a calculated one from the Alexandria database"}, "values": {"filled_shells": {"Bi 6s": {"electrons_per_atom": 1.8, "centre_eV": -8.71, "lower_mark_eV": -10.3, "upper_mark_eV": -0.8}, "Bi 6p": {"electrons_per_atom": 1.3, "centre_eV": -4.55, "lower_mark_eV": -6.2, "upper_mark_eV": -2.4}, "Mn 3d": {"electrons_per_atom": 5.0, "centre_eV": -3.04, "lower_mark_eV": -5.4, "upper_mark_eV": -0.6}, "Sn 5s": {"electrons_per_atom": 0.7, "centre_eV": -7.14, "lower_mark_eV": -7.9, "upper_mark_eV": -4.3}, "Sn 5p": {"electrons_per_atom": 0.9, "centre_eV": -4.8, "lower_mark_eV": -5.9, "upper_mark_eV": -2.4}, "O 2p": {"electrons_per_atom": 5.1, "centre_eV": -3.43, "lower_mark_eV": -5.9, "upper_mark_eV": -1.2}}, "shares_within_0.3_eV_of_the_valence_band_top_percent": {"O 2p": 54, "Mn 3d": 39, "Bi 6s": 3, "Bi 6p": 1, "the rest": 3}, "shares_within_0.3_eV_of_the_conduction_band_bottom_percent": {"Mn 3d": 50, "O 2p": 38, "Bi 6p": 3, "Sn 5p": 1, "the rest": 7}, "shares_of_the_highest_filled_state_percent": {"O 2p": 57, "Mn 3d": 35, "Bi 6s": 3, "Sn 5p": 1, "the rest": 4}, "shares_of_the_lowest_empty_state_percent": {"Mn 3d": 50, "O 2p": 35, "Bi 6p": 3, "Sn 5p": 2, "Bi 6s": 1, "the rest": 10}}, "ground_state": {"method": "r²SCAN+U", "program": "our DFT code", "energy_above_hull_meV_per_atom": 84, "magnetic_order": "antiferromagnetic"}, "notes_on_the_results": {"notes": ["The remaining notes are on the crystal's structure and ground state.", "The electrons with a U may settle in several states, and this is the lowest that a search found in this cell."]}, "run_times": {"this_property": ["Our DFT code, r²SCAN+U single point with density of states (20 atoms, 75 k-points, 770-point k-mesh for the density of states, spin-polarised): 6.3 min on 16 vCPUs (AMD EPYC)."]}}